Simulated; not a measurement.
{"formula": "Y3AlO6", "space_group": "R-3", "property": "Seebeck coefficient against doping and temperature", "of": {"carriers": "holes"}, "method": {"name": "Boltzmann equation at a constant relaxation time, on HSE06's bands with spin–orbit coupling, as our own script fitted them to its levels and r²SCAN's", "program": "The DFT code and BoltzTraP2 26.3.1", "known_error": "In our only tests with gaps over 1 eV in r²SCAN, on three oxides and TiCoSb, whose gaps reach 2.2 eV, it fell short of all 14 measured coefficients, typically by a third."}, "notes": ["BoltzTraP2 interpolated the bands from 160 k-points that symmetry leaves distinct, and misses further points near the edges by about 4 meV.", "Each mass is that of one parabolic band with as many holes and the same conductivity or Seebeck coefficient.", "The values without an axis are for grains of all orientations side by side.", "While one sign of carrier conducts, the coefficient depends on how the relaxation time changes with energy, and not on its length. The second set of values has scattering in proportion to the density of states, which in doped crystals missed measurements by more, nearly always falling short, and sometimes had the wrong sign.", "Doping only moves the Fermi level in the static crystal's bands, which is crude at 10²¹ per cm³. Phonon drag and polarons are left out, and whether the crystal can be so doped or so heated isn't calculated.", "The remaining notes are on the crystal's structure and ground state.", "The gap in r²SCAN is typically 20 to 30% too narrow, by our tests."], "caution": "Some of these results are doubtful; see the notes after them.", "values": {"net_doping_per_cm3": [1e+18, 1e+19, 1e+20, 1e+21], "seebeck_coefficient_microvolt_per_K": {"300 K": [696, 497, 300, 113], "600 K": [767, 569, 371, 178], "900 K": [811, 613, 415, 220]}, "seebeck_coefficient_with_scattering_by_density_of_states_microvolt_per_K": {"300 K": [649, 451, 255, 74], "600 K": [724, 525, 328, 135], "900 K": [769, 570, 372, 176]}, "seebeck_coefficient_by_axis_microvolt_per_K": {"a": {"300 K": [695, 497, 300, 112], "600 K": [770, 571, 374, 181], "900 K": [816, 618, 420, 225]}, "c": {"300 K": [696, 498, 301, 114], "600 K": [763, 565, 367, 172], "900 K": [804, 605, 407, 210]}}, "conductivity_over_relaxation_time_1e18_per_ohm_m_s": {"300 K": [0.013, 0.13, 1.3, 11], "600 K": [0.0091, 0.091, 0.9, 8.0], "900 K": [0.0066, 0.066, 0.65, 6.0]}, "conductivity_over_relaxation_time_by_axis_1e18_per_ohm_m_s": {"a": {"300 K": [0.012, 0.12, 1.2, 9.8], "600 K": [0.0083, 0.083, 0.82, 7.3], "900 K": [0.0061, 0.061, 0.61, 5.6]}, "c": {"300 K": [0.015, 0.15, 1.5, 13], "600 K": [0.011, 0.11, 1.1, 9.3], "900 K": [0.0075, 0.075, 0.74, 6.7]}}, "fermi_level_below_the_valence_band_top_eV": {"300 K": [-0.15, -0.09, -0.03, 0.05], "600 K": [-0.36, -0.24, -0.12, 0.01], "900 K": [-0.59, -0.41, -0.23, -0.04]}, "conductivity_mass_in_electron_masses": {"300 K": [2.2, 2.2, 2.2, 2.6], "600 K": [3.1, 3.1, 3.1, 3.5], "900 K": [4.3, 4.3, 4.3, 4.7]}, "seebeck_mass_in_electron_masses": {"300 K": [4.8, 4.8, 4.7, 4.2], "600 K": [4.2, 4.2, 4.1, 3.9], "900 K": [3.9, 3.9, 3.9, 3.8]}, "highest_power_factor_over_relaxation_time_1e10_W_per_m_K2_s": {"300 K": 17, "600 K": 25, "900 K": 29}, "doping_at_that_power_factor_per_cm3": {"300 K": 5e+20, "600 K": 9e+20, "900 K": 1e+21}, "seebeck_coefficient_at_that_power_factor_microvolt_per_K": {"300 K": 172, "600 K": 184, "900 K": 220}, "gap_of_these_bands_eV": 6.37}, "structure": {"cell": {"a": 9.245, "c": 10.576}, "sites": [["Y", "18f", 0.042, 0.2681, 0.2023], ["Al", "3a", 0, 0, 0], ["Al", "3b", 0, 0, 0.5], ["O", "18f", 0.0273, 0.1809, 0.8911], ["O", "18f", 0.0284, 0.1955, 0.4033]], "relaxed_in": "r²SCAN", "starting_structure": "a calculated one from the Materials Project"}, "ground_state": {"method": "r²SCAN", "program": "dft", "energy_above_hull_meV_per_atom": 59, "magnetic_order": "none"}, "notes_on_the_results": {"notes": ["The bands are r²SCAN's, corrected by a fit to HSE06's own levels at 36 k-points. Near the edges the fit misses a point that is left out of it by about 6 meV, on average.", "The bands have a gap of 6.37 eV, against a gap of 5.27 eV in r²SCAN with spin–orbit coupling.", "Within 0.3 eV of their top, the valence bands have maxima at the zone-boundary point k = (0.5, 0.5, 0) (3 valleys), at the zone-boundary point k = (0, 1, 0.5) (one valley, 0.19 eV lower), at the zone-boundary point k = (0, 1, 0.5) (one valley, 0.22 eV lower), at the zone-boundary point k = (0, 1, 0.5) (one valley, 0.24 eV lower) and further off at other points. Here k is in the reciprocal axes of the conventional cell. Valleys with a barrier of under 15 meV between them count as one.", "The highest power factor is sought among the dopings of 10¹⁷ to 10²¹ per cm³ that give the coefficient the carriers' own sign, and leave the Fermi level within 0.5 eV of the gap. At 900 K it is still rising at one of those limits.", "The remaining notes are on the crystal's structure and ground state.", "Another structure of this formula, one from the Materials Project in space group Cmc2_1, lies 43 meV per atom below the crystal."]}, "run_times": {"this_property": ["r²SCAN+SOC single point with band energies, 7 runs (20 atoms, 54 k-points): from 9 s (bands at 4 k-points) to 37 s (bands at 77 k-points) on 16 vCPUs (AMD EPYC), summing to 2.0 min.", "Gaussian-process model of a hybrid's correction to the bands, 3 runs: 1 to 2 s each on 4 vCPUs (AMD EPYC), summing to 4 s.", "HSE06+SOC single point with band energies, 3 runs (20 atoms, 3×3×3 k-mesh, light settings): from 76 s to 91 s (both of those: bands at 9 k-points) on 32 vCPUs (AMD EPYC), summing to 4.2 min.", "BoltzTraP2, band interpolation and Boltzmann transport (20 atoms, 20 bands, 160 irreducible k-points): 24 s on 4 vCPUs (AMD EPYC).", "BoltzTraP2, band interpolation and search for valleys (20 atoms, 20 bands, 160 irreducible k-points): 10 s on 4 vCPUs (AMD EPYC).", "Together these used 2.8 vCPU-hours."]}}